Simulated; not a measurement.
{"formula": "VCr2Ir3", "space_group": "Cmmm", "property": "electric field gradients and quadrupole couplings", "method": {"name": "r²SCAN", "program": "dft", "known_error": "These runs use the DFT code's usual PAW data, as the ground state did."}, "notes": ["The gradients are for atoms at rest. Vzz is the tensor's principal value of largest size. A coupling is the size of eQVzz/h, for the isotope's tabulated quadrupole moment Q (Stone, IAEA, INDC(NDS)-0833, 2021). A site's number counts its element's sites in the structure's order.", "Spin–orbit coupling is left out, which can move the gradients at and beside Ir. In our tests it moved some heavy elements' by next to nothing, and Bi's in Bi₂Se₃ by over half.", "The gradients are those of the magnetic state, whose order, uneven filling of the orbitals or slight distortion can give a site a gradient or an asymmetry that the structure's symmetry forbids. Where it makes a site's atoms differ, the largest is given. An NQR line leaves out the hyperfine field of that order, which would split it.", "The remaining notes are on the crystal's structure and ground state.", "r²SCAN puts the magnetic metals Cr, Fe and Co too low in energy beside many of their compounds, so one that has been made can seem unstable, most of all where that element is among its competing phases.", "r²SCAN can give a metal moments that are too large, or that the real one lacks, and can choose the wrong order.", "r²SCAN's large moments on Cr made several metals' volumes over 5% too large in our tests."], "caution": "Some of these results are doubtful; see the notes after them.", "values": {"sites": {"V": {"Vzz_1e21_V_per_m2": -0.84, "asymmetry": 0.92, "isotope": "51V", "quadrupole_coupling_size_MHz": 1.06, "highest_NQR_line_MHz": 0.206}, "Cr": {"Vzz_1e21_V_per_m2": 0.8, "asymmetry": 0.68, "isotope": "53Cr", "quadrupole_coupling_size_MHz": 2.91, "highest_NQR_line_MHz": 1.57}, "Ir1": {"Vzz_1e21_V_per_m2": 8.36, "asymmetry": 0.17, "Vzz_axis": "along c", "isotope": "191Ir", "quadrupole_coupling_size_MHz": 165, "highest_NQR_line_MHz": 82.9}, "Ir2": {"Vzz_1e21_V_per_m2": 8.52, "asymmetry": 0.01, "Vzz_axis": "along c", "isotope": "191Ir", "quadrupole_coupling_size_MHz": 168, "highest_NQR_line_MHz": 84.0}}}, "structure": {"cell": {"a": 3.857, "b": 11.683, "c": 3.619}, "sites": [["V", "2a", 0, 0, 0], ["Cr", "4i", 0, 0.3316, 0], ["Ir", "2c", 0.5, 0, 0.5], ["Ir", "4j", 0, 0.1656, 0.5]], "relaxed_in": "r²SCAN", "starting_structure": "a calculated one from the Alexandria database"}, "ground_state": {"method": "r²SCAN", "program": "dft", "energy_above_hull_meV_per_atom": 1, "magnetic_order": "antiferromagnetic"}, "notes_on_the_results": {"notes": ["By Löwdin's projections in the DFT code, Ir1's d orbitals hold 7.94 electrons, and dxy + dx²−y² − (dxz + dyz)/2 − dz² is −0.07, with z along the axis of Vzz; Ir2's d orbitals hold 7.94 electrons, and dxy + dx²−y² − (dxz + dyz)/2 − dz² is −0.05, with z along the axis of Vzz. These counts move charge from anions to cations, so they compare only between sites with like neighbours, and to about 0.03 electron. A positive imbalance makes Vzz more positive, but uneven p orbitals, which aren't counted, often outweigh it.", "The gradient at Ir1 and Ir2 is less sure than the known error says.", "At V and Cr, a coarser mesh of k-points may change the gradient by up to a quarter, or by 0.04 × 10²¹ V/m² where it is small.", "Where the asymmetry is near 1, Vzz's sign and axis say little."]}, "run_times": {"this_property": ["r²SCAN single point with electric field gradients (6 atoms, 4,800 k-points, spin-polarised): 2.3 min on 16 vCPUs (Intel Xeon).", "r²SCAN single point with electric field gradients on a coarser k-mesh as a check (6 atoms, 2,304 k-points, spin-polarised): 5.5 min on 4 vCPUs (Intel Xeon).", "r²SCAN single point (6 atoms, 1,080 k-points, spin-polarised): 2.6 min on 4 vCPUs (AMD EPYC).", "Together these used 70 vCPU-minutes."]}}